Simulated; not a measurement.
{"molecule": "Pt(PF3)", "what": "How (trifluorophosphine)platinum ionises, takes up an electron and breaks into ions, in the gas", "formula": "F3PPt", "ligands": {"PF3": "trifluorophosphine"}, "about": "Each species is calculated as one molecule in vacuum, in its lowest form found. Molecules are chosen to fill series, and some have never been made.", "series": ["The ions of M(PF3), in the gas", "The ions of PtL (L neutral), in the gas", "The ions of Pt(PF3)ₙ, in the gas", "Ions by the loss of PF3 from M(PF3), in the gas", "Ions by the loss of L from PtL (L neutral), in the gas", "Ions by the loss of PF3 from Pt(PF3)ₙ, in the gas"], "method": {"program": "PySCF 2.15.1, with density fitting. Our own code converges most of its orbitals, by direct minimisation, moves the atoms, and does some of its sums in a faster order.", "structures": "Relaxed in ωB97X-D3(BJ) and def2-TZVP (def2-SVP on C and H past 12 atoms), with core potentials beyond Kr, and with diffuse s and p functions for an anion. Differences of its forces gave the harmonic vibrations. Hirshfeld's charges and spins rest on spherical, spin-restricted Hartree–Fock atoms in their ground configurations, with fractional fillings.", "search": "A neutral's shapes, conformers and spins were searched with the learned potential OrbMol-v2, and then with DFT. Each ion was relaxed in its likely spins, first in def2-SVP, from the neutral's structure, from forms that the potential proposed and, with up to 8 atoms, from stretched and bent ones. It's the lowest form that any start reached, even if its bonds changed. Other isomers weren't searched for, and may lie lower.", "energies": "Differences of single points on those structures, with all electrons and scalar relativity (X2C), in x2c-TZVPPall with diffuse s, p and d functions (on H, x2c-TZVPall with a diffuse s). Each electronic state is the lowest found in ωB97X-D3(BJ), and the other methods start from it. Open shells are unrestricted, and so is a singlet where that was found to lower it. The main method is ωB97M-V, whose VV10 term is added after convergence, and B2GP-PLYP is a double hybrid. Each species has the spin that is lowest in ωB97M-V, unless all three other functionals put another lower. PBE0, and r²SCAN more so, tend to spread a hole or an extra electron too widely, which makes such ions too stable. An anion counts only if it holds its electron, in ωB97M-V and at its own structure, since the energy of one that doesn't depends on the basis.", "CCSD(T)": "On BHandHLYP's determinant of the same state, in x2c-QZVPPall with diffuse s to f functions (on H, x2c-TZVPPall with diffuse s and p). The empty orbitals are cut to the natural ones with fillings over about 10⁻⁴, and MP2 adds the rest. The valence is correlated, with the outer core of groups 1 to 12 and the filled d shell of groups 13 and 14. It isn't extrapolated to a complete basis.", "shared_terms": "Every method's value includes the same spin–orbit shift, from two-component X2C with Boettger's screening, in a split-valence basis, with 30% exact and 70% non-collinear Slater exchange, whose spin part is scaled where a transition metal's spin would otherwise change. In tests that scaling itself lowered a state by up to 0.14 eV (2% of an ionisation energy), and which states had it isn't recorded. The shift can also miss much of a degenerate level's lowering, which matters most in small radicals of heavy metals. Adiabatic values and thresholds are for 0 K, with the same unscaled zero-point energies. Vertical ones have none. An affinity is positive where the anion lies below the neutral.", "neutrals_whose_search_was_refined_in_PBE0-D3(BJ)_in_dft": ["Pt(PF3)", "PF3"]}, "checks_against_measurements": ["On 24 measured vertical ionisation energies of transition metals' compounds (d⁰ and d¹⁰ halides and oxides, metallocenes and two carbonyls), ωB97M-V is off by a mean of 0.22 eV (2.3%), which passes the limit of 5% that was set beforehand, as do its trends. It had no case like this one, so this counts as unchecked.", "On 23 measured adiabatic ionisation energies of transition metals' compounds (small oxides, carbonyls, Cp compounds and three monofluorides), ωB97M-V is off by a mean of 0.22 eV (2.9%), which passes the limit of 5% that was set beforehand, as do its trends. It had no case like this one, so this counts as unchecked.", "On 36 measured adiabatic electron affinities of transition metals' compounds (mostly oxides and carbonyls, with only two halides), ωB97M-V is off by a mean of 0.20 eV (9.8%), which passes the limit of 12% that was set beforehand, as do its trends. It had no case like this one, so this counts as unchecked.", "On 14 measured vertical detachment energies (two thirds of them of metal halides' closed-shell anions), ωB97M-V is off by a mean of 0.13 eV (2.7%), but that is too few to judge. It gave no value for 1 more. Its mean signed error is -2.0%, and its largest is 0.22 eV. Its differences between related molecules are 17% off, and 5 of the 5 that are clearly not zero have the right sign. The other methods' mean errors are PBE0-D3(BJ) 11.1% on 14, r²SCAN-D4 15.0% on 14, B2GP-PLYP-D3(BJ) 5.4% on 14, CCSD(T) 1.2% on 14.", "On 16 measured thresholds of dissociative ionisation (of halomethanes, three hydrides and three carbonyls), ωB97M-V is off by a mean of 0.25 eV (2.1%), which passes the limit of 3% that was set beforehand, as do its trends. It had no case like this one, so this counts as unchecked.", "Vertical affinities and the other thresholds have no check of their own."], "check_of_the_search": "120 of these molecules, of up to 25 atoms, were drawn at random and calculated again from other starts, with twice the search. Of 63 main-group ones, 59 kept their ionisation energies and adiabatic affinity within 0.05 eV (about 0.5% of an ionisation energy), and in 1 a value changed by over 0.2 eV or only one search found the ion. Of 57 with a transition metal, 54 kept their ionisation energies and adiabatic affinity within 0.05 eV (about 0.5% of an ionisation energy), and in none a value changed by over 0.2 eV or only one search found the ion.", "check_in_a_second_code": "Psi4 1.11 repeated ωB97M-V's single points for 56 small molecules drawn at random, from its own first guess and with no search for the electronic state. Of 99 adiabatic ionisation energies and affinities, 88 agree within 0.02 eV (about 0.2% of an ionisation energy, or 1% of an affinity), and 9 differ by over 0.1 eV. In 8 of those Psi4's total energies are the higher, as they would be if it stopped in a higher state. The median difference is 0.3 meV. ", "doubts": ["Some of these results are doubtful; see the notes after them."], "ionisation": {"vertical_ionisation_energy": {"eV": {"ωB97M-V": 8.84, "PBE0-D3(BJ)": 8.98, "r²SCAN-D4": 9.1, "B2GP-PLYP-D3(BJ)": 9.19, "CCSD(T)": 9.2}, "agreement": "They agree on its sign, and span 0.36 eV (4% of ωB97M-V's).", "of_which_eV": {"spin–orbit": -0.22}}, "adiabatic_ionisation_energy": {"eV": {"ωB97M-V": 8.5, "PBE0-D3(BJ)": 8.65, "r²SCAN-D4": 8.83, "B2GP-PLYP-D3(BJ)": 8.86, "CCSD(T)": 8.85}, "agreement": "They agree on its sign, and span 0.36 eV (4% of ωB97M-V's).", "of_which_eV": {"zero-point": 0.01, "spin–orbit": -0.26}}, "the_ion's_relaxation_from_the_neutral's_structure_in_ωB97M-V_eV": -0.31, "the_orbital_that_is_emptied_in_ωB97M-V": {"percent_on": {"Pt 5d": 54, "Pt 6s": 32, "P 3p": 5, "P 3s": 4}, "rms_radius_Å": 1.4, "without_that_electron_it_is_a": "doublet"}}, "attachment": {"vertical_electron_affinity": {"eV": {"ωB97M-V": 0.98, "PBE0-D3(BJ)": 1.12, "r²SCAN-D4": 1.2, "B2GP-PLYP-D3(BJ)": 1.13, "CCSD(T)": 1.14}, "agreement": "They agree on its sign, and span 0.22 eV (22% of ωB97M-V's).", "of_which_eV": {"spin–orbit": 0.05}}, "adiabatic_electron_affinity": {"eV": {"ωB97M-V": 1.19, "PBE0-D3(BJ)": 1.3, "r²SCAN-D4": 1.42, "B2GP-PLYP-D3(BJ)": 1.32, "CCSD(T)": 1.3}, "agreement": "They agree on its sign, and span 0.23 eV (19% of ωB97M-V's).", "of_which_eV": {"zero-point": 0.03, "spin–orbit": 0.05}}, "anion's_vertical_detachment_energy": {"eV": {"ωB97M-V": 1.34, "PBE0-D3(BJ)": 1.49, "r²SCAN-D4": 1.59, "B2GP-PLYP-D3(BJ)": 1.52, "CCSD(T)": 1.52}, "agreement": "They agree on its sign, and span 0.25 eV (19% of ωB97M-V's).", "of_which_eV": {"spin–orbit": 0.05}}, "the_ion's_relaxation_from_the_neutral's_structure_in_ωB97M-V_eV": -0.17, "the_extra_electron's_orbital_in_the_relaxed_anion_in_ωB97M-V": {"percent_on": {"Pt 6s": 51, "P 3s": 16, "Pt 5d": 7, "beyond the free atoms' filled and partly filled shells": 21}, "rms_radius_Å": 2.1, "without_that_electron_it_is_a": "singlet"}}, "breaking": {"a_threshold_is": "The least energy that an electron has to bring, for two parts at rest in their lowest forms. An ion can appear later than that, since no barrier or rate of breaking is calculated, and attachment happens only at the molecule's resonances, which aren't calculated either. A negative threshold means that the step gives out energy. To break a bond into neutrals or an ion pair, an electron usually has to excite the molecule first, which can take several eV more than the energy given. Only the breaks that are listed were calculated, and another, such as one within a ligand or the loss of H2 or HX, may need less.", "breaks": [{"parts": [{"species": "Pt", "name": "platinum atom", "spins": {"Pt": "triplet", "Pt⁺": "doublet", "Pt⁻": "doublet"}, "in_ωB97M-V_eV": {"adiabatic ionisation energy": 8.66, "adiabatic electron affinity": 1.74}}, {"species": "PF3", "name": "phosphorus trifluoride", "spins": {"PF3": "singlet", "PF3⁺": "doublet", "PF3⁻": "doublet"}, "in_ωB97M-V_eV": {"adiabatic ionisation energy": 11.4, "adiabatic electron affinity": -0.36}}], "thresholds": [{"bond dissociation energy at 0 K": "Pt(PF3) → Pt + PF3", "eV": {"ωB97M-V": 2.62, "PBE0-D3(BJ)": 2.89, "r²SCAN-D4": 3.23, "B2GP-PLYP-D3(BJ)": 3.09, "CCSD(T)": 3.02}, "agreement": "They agree on its sign, and span 0.61 eV (23% of ωB97M-V's).", "of_which_eV": {"zero-point": -0.06, "spin–orbit": -0.36}}, {"dissociative ionisation": "e⁻ + Pt(PF3) → Pt⁺ + PF3 + 2 e⁻", "eV": {"ωB97M-V": 11.28, "PBE0-D3(BJ)": 11.88, "r²SCAN-D4": 12.42, "B2GP-PLYP-D3(BJ)": 12.01, "CCSD(T)": 11.88}, "agreement": "They agree on its sign, and span 1.14 eV (10% of ωB97M-V's).", "of_which_eV": {"zero-point": -0.06, "spin–orbit": -0.47}, "dissociation_energy_of_Pt(PF3)⁺_into_these_in_ωB97M-V_eV": 2.79}, {"dissociative ionisation": "e⁻ + Pt(PF3) → Pt + PF3⁺ + 2 e⁻", "eV": {"ωB97M-V": 14.02, "PBE0-D3(BJ)": 14.08, "r²SCAN-D4": 14.25, "B2GP-PLYP-D3(BJ)": 14.34, "CCSD(T)": 14.36}, "agreement": "They agree on its sign, and span 0.34 eV (2% of ωB97M-V's).", "of_which_eV": {"zero-point": -0.03, "spin–orbit": -0.36}, "dissociation_energy_of_Pt(PF3)⁺_into_these_in_ωB97M-V_eV": 5.52}, {"dissociative attachment": "e⁻ + Pt(PF3) → Pt⁻ + PF3", "eV": {"ωB97M-V": 0.88, "PBE0-D3(BJ)": 1.0, "r²SCAN-D4": 1.15, "B2GP-PLYP-D3(BJ)": 1.12, "CCSD(T)": 0.89}, "agreement": "They agree on its sign, and span 0.27 eV (31% of ωB97M-V's).", "of_which_eV": {"zero-point": -0.06, "spin–orbit": -0.4}, "dissociation_energy_of_Pt(PF3)⁻_into_these_in_ωB97M-V_eV": 2.07}, {"dissociative attachment": "e⁻ + Pt(PF3) → Pt + PF3⁻", "eV": {"ωB97M-V": 2.98, "PBE0-D3(BJ)": 3.1, "r²SCAN-D4": 3.4, "B2GP-PLYP-D3(BJ)": 3.43, "CCSD(T)": 3.46}, "agreement": "They agree on its sign, and span 0.48 eV (16% of ωB97M-V's).", "of_which_eV": {"zero-point": -0.14, "spin–orbit": -0.36}, "dissociation_energy_of_Pt(PF3)⁻_into_these_in_ωB97M-V_eV": 4.18}, {"ion pair": "e⁻ + Pt(PF3) → Pt⁺ + PF3⁻ + e⁻", "eV": {"ωB97M-V": 11.65, "PBE0-D3(BJ)": 12.09, "r²SCAN-D4": 12.59, "B2GP-PLYP-D3(BJ)": 12.35, "CCSD(T)": 12.32}, "agreement": "They agree on its sign, and span 0.94 eV (8% of ωB97M-V's).", "of_which_eV": {"zero-point": -0.14, "spin–orbit": -0.47}}]}], "notes": ["In ωB97M-V the lowest dissociative ionisation here is e⁻ + Pt(PF3) → Pt⁺ + PF3 + 2 e⁻, at 11.28 eV. It's the lowest in the other methods too.", "In ωB97M-V the lowest dissociative attachment here is e⁻ + Pt(PF3) → Pt⁻ + PF3, at 0.88 eV. It's the lowest in the other methods too."]}, "structures": [{"species": "Pt(PF3)", "spin": "singlet", "in_ωB97X-D3(BJ)": {"parts": [{"part": "Pt", "count": 1, "Hirshfeld_charge_e": -0.01}, {"part": "PF3", "count": 1, "distances_Å": {"Pt–P": 2.05}, "Hirshfeld_charge_e": 0.01}], "zero_point_energy_eV": 0.295, "harmonic_wavenumbers_cm⁻¹": "204 206 295 375 376 566 905 905 933", "atoms_Å": "Pt 0.000 0.000 0.000; F 2.298 1.819 -1.087; P 1.186 1.672 -0.004; F 0.529 3.076 -0.176; F 2.059 1.994 1.248"}}, {"species": "Pt(PF3)⁺", "spin": "doublet", "⟨S²⟩_in_ωB97M-V": 0.75, "starts_relaxed": {"by the learned potential": 14, "by DFT": 3}, "in_ωB97X-D3(BJ)": {"parts": [{"part": "Pt", "count": 1, "Hirshfeld_charge_e": 0.58, "Hirshfeld_spin": 0.9}, {"part": "PF3", "count": 1, "distances_Å": {"Pt–P": 2.147}, "Hirshfeld_charge_e": 0.42, "Hirshfeld_spin": 0.1}], "zero_point_energy_eV": 0.308, "harmonic_wavenumbers_cm⁻¹": "188 189 253 371 372 549 973 1038 1039", "atoms_Å": "Pt 0.000 0.000 0.000; F 2.340 0.846 -1.863; P 1.043 1.379 -1.274; F 1.460 2.679 -0.602; F 0.257 1.841 -2.492"}}, {"species": "Pt(PF3)⁻", "spin": "doublet", "⟨S²⟩_in_ωB97M-V": 0.76, "starts_relaxed": {"by the learned potential": 10, "by DFT": 4}, "in_ωB97X-D3(BJ)": {"parts": [{"part": "Pt", "count": 1, "Hirshfeld_charge_e": -0.65, "Hirshfeld_spin": 0.9}, {"part": "PF3", "count": 1, "distances_Å": {"Pt–P": 2.056}, "Hirshfeld_charge_e": -0.35, "Hirshfeld_spin": 0.1}], "zero_point_energy_eV": 0.261, "harmonic_wavenumbers_cm⁻¹": "150 152 292 351 351 542 761 762 844", "atoms_Å": "Pt 0.000 0.000 0.000; F -1.509 -2.104 -1.914; P -0.377 -0.972 -1.772; F -0.834 -0.198 -3.104; F 0.739 -1.842 -2.535"}}], "notes_on_the_results": {"doubts": ["ωB97M-V is 0.68 eV from CCSD(T) for e⁻ + Pt(PF3) → Pt⁺ + PF3⁻ + e⁻ (and over 0.35 eV for the adiabatic ionisation energy, the vertical ionisation energy and 3 more thresholds), so the main value is unsure.", "The spin–orbit shift, which is only rough for a transition metal's ions, is 0.47 eV for e⁻ + Pt(PF3) → Pt⁺ + PF3⁻ + e⁻ (and over 0.3 eV for 5 more thresholds).", "The singlet of Pt lies too close to its triplet to be sure of its spin."]}, "run_times": ["ωB97X-D3(BJ) relaxations of a neutral species, with its vibrations, and its single points in four functionals and with spin–orbit coupling, and its ions at that structure, its Hartree–Fock orbitals and its dipole in small fields, in PySCF (5 atoms): 330 s on 8 vCPUs (AMD EPYC).", "CCSD(T) in a quadruple-zeta basis, in PySCF, 6 runs (5 atoms): 233 to 1,821 s each on 16 vCPUs (AMD EPYC, Intel Xeon).", "search over the ions' shapes, conformers and spins, with the learned potential OrbMol-v2, 2 runs (4 to 5 atoms): 12 to 19 s each on 4 vCPUs (AMD EPYC).", "ωB97X-D3(BJ) relaxations of a cation, with its vibrations, and its single points in four functionals and with spin–orbit coupling, in PySCF (5 atoms): 326 s on 8 vCPUs (AMD EPYC).", "ωB97X-D3(BJ) relaxations of an anion, with its vibrations, and its single points in four functionals and with spin–orbit coupling, in PySCF (5 atoms): 424 s on 8 vCPUs (AMD EPYC).", "ωB97X-D3(BJ) relaxations of a neutral species, with its vibrations, and its single points in four functionals and with spin–orbit coupling, and its ions at that structure, its Hartree–Fock orbitals and its dipole in small fields, in PySCF, 2 runs (1 to 4 atoms): 63 to 204 s each on 4 vCPUs (AMD EPYC).", "CCSD(T) in a quadruple-zeta basis, in PySCF, 3 runs (1 atoms): 89 to 94 s each on 4 vCPUs (AMD EPYC).", "ωB97X-D3(BJ) relaxations of a cation, with its vibrations, and its single points in four functionals and with spin–orbit coupling, in PySCF, 2 runs (1 to 4 atoms): 109 to 135 s each on 4 vCPUs (AMD EPYC).", "ωB97X-D3(BJ) relaxations of an anion, with its vibrations, and its single points in four functionals and with spin–orbit coupling, in PySCF, 2 runs (1 to 4 atoms): 114 to 226 s each on 4 vCPUs (AMD EPYC).", "CCSD(T) in a quadruple-zeta basis, in PySCF, 3 runs (4 atoms): 95 to 229 s each on 8 vCPUs (AMD EPYC)."]}